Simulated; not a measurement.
{"formula": "Gd2InGe2", "space_group": "P4/mbm", "property": "plasma frequency and Fermi velocity", "method": {"name": "r²SCAN", "program": "The DFT code and BoltzTraP2 26.3.1", "known_error": "In our tests on 28 metals, its plasma frequencies missed the measured ones by 13% in the median and were mostly too high, most of all in the magnets Fe and FeSn, at 1.7 and 2.6 times the measured."}, "notes": ["BoltzTraP2 interpolated the bands from 791 irreducible k-points. The sums over the Fermi surface are at 300 K, without spin–orbit coupling. The plasma frequency is Drude's, unscreened. All electrons are taken to have one mean free path λ, which isn't calculated. Correlations that make electrons heavier are left out.", "These are the figures of the magnetic order that is given, and can change much with that order.", "The remaining notes are on the crystal's structure and ground state.", "r²SCAN can choose the wrong magnetic order in a metal."], "caution": "The crystal's structure or ground state is in some doubt; see the notes after the results.", "values": {"plasma_frequency_eV": 3.04, "rms_fermi_velocity_1e5_m_per_s": 4.09, "resistivity_times_mean_free_path_1e-16_ohm_m2": 23.0, "lowest_plasma_frequency_eV": 3.03, "highest_plasma_frequency_eV": 3.06, "resistivity_times_mean_free_path_along_best_axis_1e-16_ohm_m2": 21.6, "resistivity_times_mean_free_path_along_worst_axis_1e-16_ohm_m2": 23.8}, "structure": {"cell": {"a": 7.396, "c": 4.263}, "sites": [["Gd", "4g", 0.179, 0.679, 0], ["In", "2b", 0, 0, 0.5], ["Ge", "4h", 0.3799, 0.8799, 0.5]], "relaxed_in": "r²SCAN", "starting_structure": "a measured one from the Crystallography Open Database"}, "ground_state": {"method": "r²SCAN", "program": "dft", "energy_above_hull_meV_per_atom": 0, "magnetic_order": "antiferromagnetic"}, "notes_on_the_results": {"notes": ["The plasma frequency is 3.03 eV in the ab plane and 3.06 along c, with a root mean square of 3.04. On their own k-mesh, these sums have 0.49 states per eV and atom at the Fermi level.", "The resistivity times λ is 23.8 × 10⁻¹⁶ Ω m² in the ab plane and 21.6 along c, with a harmonic mean of 23.0.", "The remaining notes are on the crystal's structure and ground state.", "Learned potentials relaxed some other structures of this formula and put them higher, and DFT didn't calculate them, so one may still be lower."]}, "run_times": {"this_property": ["r²SCAN single point with band energies, 10 runs (20 atoms, 192 k-points, spin-polarised): from 29 s (bands at 30 k-points) to 2.9 min (bands at 396 k-points) on 16 vCPUs (AMD EPYC), summing to 19 min.", "BoltzTraP2, band interpolation and Boltzmann transport, 5 runs (20 atoms, 16 bands): from 3 s (30 irreducible k-points) to 11 s (791 irreducible k-points) on 4 vCPUs (AMD EPYC), summing to 29 s.", "Together these used 5.2 vCPU-hours."]}}